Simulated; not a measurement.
{"formula": "C14H15NO3S", "space_group": "P2_1", "property": "refractive index and optical absorption", "method": {"name": "r²SCAN+rVV10 by independent particles, moved to HSE06's gap, without excitons, local fields, phonons or spin–orbit coupling", "program": "dft", "known_error": "In our tests on three crystals of molecules or rare-gas atoms the refractive index was 6 to 9% too high, partly because their relaxed cells are denser than the measured ones."}, "notes": ["The onsets rest on HSE06's gap, which is too narrow in such crystals, and leave out excitons, which lower a real edge and so take back much of that error, or reverse it. In our two tests, that gap lay 0.3 and 0.4 eV above the measured edge of absorption.", "Coordinates of k are in the reciprocal axes of the conventional cell.", "The remaining notes are on the crystal's structure and ground state.", "In a crystal of molecules, the gap in r²SCAN+rVV10 was typically 35 to 45% narrower than by G₀W₀ in our tests."], "caution": "The crystal's structure or ground state is in some doubt; see the notes after the results.", "values": {"refractive_index_at_long_wavelengths": 1.74, "electronic_permittivity": 3.03, "refractive_index_at_589_nm": 1.79, "refractive_index_at_589_nm_by_polarisation": {"along b": 1.75, "at 31° from a": 1.78, "at 21° from c": 1.83}, "birefringence_at_long_wavelengths": 0.067, "birefringence_at_589_nm": 0.078, "abbe_number": 22, "onset_of_direct_absorption_at_1_per_μm_eV": 4.05, "onset_above_band_gap_eV": 0.1, "onset_of_direct_absorption_at_10_per_μm_eV": 4.17, "direct_absorption_at_589_nm_per_μm": 0, "efficiency_of_an_ideal_solar_cell_0.5_μm_thick_by_direct_absorption_percent": 0.0}, "structure": {"cell": {"a": 8.404, "b": 5.213, "c": 15.14, "beta": 100.31}, "sites": [["C", "2a", 0.0189, 0, 0.1923], ["C", "2a", 0.0277, 0.0811, 0.9229], ["C", "2a", 0.1274, 0.6417, 0.1201], ["C", "2a", 0.1499, 0.8536, 0.1772], ["C", "2a", 0.1356, 0.4378, 0.8521], ["C", "2a", 0.1606, 0.5873, 0.5014], ["C", "2a", 0.161, 0.2283, 0.9105], ["C", "2a", 0.2148, 0.573, 0.4205], ["C", "2a", 0.2073, 0.7916, 0.5599], ["C", "2a", 0.1883, 0.0028, 0.6964], ["C", "2a", 0.3191, 0.7603, 0.3978], ["C", "2a", 0.3089, 0.9818, 0.5365], ["C", "2a", 0.3271, 0.1553, 0.9573], ["C", "2a", 0.3659, 0.9634, 0.4561], ["H", "2a", 0.0389, 0.1612, 0.2379], ["H", "2a", 0.0809, 0.4417, 0.5202], ["H", "2a", 0.0459, 0.9181, 0.968], ["H", "2a", 0.2302, 0.5285, 0.109], ["H", "2a", 0.1794, 0.4124, 0.3758], ["H", "2a", 0.1235, -0.0257, 0.7517], ["H", "2a", 0.2384, 0.5509, 0.8406], ["H", "2a", 0.1495, 0.1844, 0.6632], ["H", "2a", 0.3184, 1.0096, 0.7224], ["H", "2a", 0.3234, 0.0516, 0.0195], ["H", "2a", 0.385, 0.0309, 0.9141], ["H", "2a", 0.3469, 0.1417, 0.5806], ["H", "2a", 0.4051, 0.3227, 0.9716], ["H", "2a", 0.3899, 0.5457, 0.2974], ["H", "2a", 0.4494, 0.106, 0.4394], ["O", "2a", 0.1472, 0.7907, 0.6375], ["O", "2a", 0.3462, 0.184, 0.2677], ["O", "2a", 0.4576, 0.8578, 0.1746], ["N", "2a", 0.3888, 0.731, 0.3192], ["S", "2a", 0.347, 0.9266, 0.233]], "relaxed_in": "r²SCAN+rVV10", "starting_structure": "a measured one from the Crystallography Open Database"}, "ground_state": {"method": "r²SCAN+rVV10", "program": "dft", "energy_above_hull_meV_per_atom": 211, "magnetic_order": "none"}, "notes_on_the_results": {"notes": ["Every transition is moved up by 0.80 eV, which makes the least direct gap 3.96 eV, as in HSE06. That is also its band gap, to within 0.02 eV.", "The transition across r²SCAN+rVV10's least direct gap, at the zone-boundary point k = (0, 0, 0.5), is forbidden or nearly so: its Kane energy 2|p|²/m is under 0.01 eV. The first transition at that point whose mean Kane energy is 1 eV or more lies 1.32 eV higher.", "Some polarisation reaches 1 per μm at 3.96 eV, and each has done so by 4.35 eV. But they don't all reach it at once until 4.60 eV.", "Up to 11 eV, the mean ε₂, smoothed by 0.1 eV, has peaks of 1.1 at 4.2 eV, 6.1 at 5.5 eV and 4.3 at 6.0 eV.", "The remaining notes are on the crystal's structure and ground state.", "The crystal's relaxation moved far from the starting structure.", "Its volume ends 8% smaller and its cell's a ends 8% shorter than in the measured structure from which it began. The calculation leaves out thermal and zero-point expansion."]}, "run_times": {"this_property": ["HSE06 single point with band energies (68 atoms, 8 k-points, bands at 6 k-points): 81 s on 16 vCPUs (Intel Xeon).", "r²SCAN+rVV10 single point with independent-particle optics (68 atoms, 36 k-points, 18-point k-mesh for the optics, 261 bands, k·p interpolation between the k-points): 71 s on 16 vCPUs (Intel Xeon).", "r²SCAN+rVV10 single point with independent-particle optics (68 atoms, 36 k-points, 1 k-point for the optics, 94 empty bands): 64 s on 16 vCPUs (Intel Xeon).", "Together these used 58 vCPU-minutes."]}}